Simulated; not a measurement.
{"formula": "BaAu4Sn", "space_group": "C2/m", "property": "orbital make-up of the electronic states", "method": {"name": "r²SCAN, with Löwdin's projections of the states", "program": "our DFT code", "known_error": "In our tests on 61 crystals, our DFT code and VASP agreed within 0.05 eV on a centre and 1 point on a share nine times in ten, but another choice of orbitals often changes a share by 10 to 60% of itself, and typically moves a centre by 0.1 eV, or by 0.3 for an early metal's d and 0.7 for a metal's p."}, "notes": ["Our DFT code projects the states on free atoms' orbitals, made orthogonal by Löwdin's method, and our own script averages over energy, so counts and shares are approximate.", "A shell's centre is the mean energy of the middle 80% of its filled states, over all its element's atoms, and its marks are the means around their 10% and 90% points. Its count includes its share of the bonds, so a formally empty shell has one too.", "Energies are from the Fermi level, and states are counted down to −12 eV, or −17 for Ba 5p, Sn 5s and Sn 5p. A shell may have gaps between its marks, so its centre is a mean and needn't be a level. Weight in a distant band can pull a mark far out, and the centre too.", "Densities of states are of both spins, and are converged to about 5%, except beside narrow peaks and in dips. Those at the Fermi level are averaged over about 0.1 eV, so beside a steep edge they take in its tail.", "The rest of the states lies in shells that aren't named, such as most elements' outer s, or in no orbital, as between the atoms. Most metals' empty p shells aren't projected on, so their neighbours' counts and shares take in part of that weight.", "The empty d shell of Ba is projected on for the shares, and not for the counts.", "The d shell of Ba is wide enough to take in part of the neighbours' states, so its weight at the Fermi level can be too high.", "These states are calculated without spin–orbit coupling, which would split Au 5d, Ba 5p and Sn 5p."], "structure": {"cell": {"a": 11.037, "b": 7.824, "c": 7.063, "beta": 108.06}, "sites": [["Ba", "4i", 0.1645, 0, 0.7708], ["Au", "4g", 0, 0.2601, 0], ["Au", "4i", 0.1531, 0, 0.2497], ["Au", "8j", 0.1216, 0.307, 0.4184], ["Sn", "4i", 0.4044, 0, 0.245]], "relaxed_in": "r²SCAN", "starting_structure": "a calculated one from the Alexandria database"}, "values": {"filled_shells": {"Ba 5p": {"electrons_per_atom": 6.0, "centre_eV": -13.87, "lower_mark_eV": -14.0, "upper_mark_eV": -13.6}, "Au 5d": {"electrons_per_atom": 9.7, "centre_eV": -4.49, "lower_mark_eV": -6.0, "upper_mark_eV": -2.9}, "Sn 5s": {"electrons_per_atom": 1.7, "centre_eV": -7.33, "lower_mark_eV": -9.8, "upper_mark_eV": -1.9}, "Sn 5p": {"electrons_per_atom": 3.0, "centre_eV": -3.34, "lower_mark_eV": -6.8, "upper_mark_eV": -0.4}}, "states_at_the_fermi_level_per_eV_per_atom": 0.39, "mean_states_per_eV_per_atom_in_ranges_from_the_fermi_level": {"−1.5 to 0 eV": 0.32, "−0.3 to 0 eV": 0.36, "0 to 0.3 eV": 0.38, "0 to 1.5 eV": 0.39}, "shares_at_the_fermi_level_percent": {"Sn 5p": 31, "Ba 5d": 20, "Au 5d": 13, "Sn 5s": 2, "the rest": 34}, "states_at_the_fermi_level_per_eV_per_atom_of_its_element": {"Ba 5d": 0.48, "Au 5d": 0.079, "Sn 5s": 0.045, "Sn 5p": 0.72}}, "ground_state": {"method": "r²SCAN", "program": "our DFT code", "energy_above_hull_meV_per_atom": 59, "magnetic_order": "none"}, "notes_on_the_results": {"notes": ["Within 1.5 eV of the Fermi level the density of states, per eV and atom and averaged over about 0.1 eV, is highest (0.46) at the upper end of that range. Within 1.5 eV of the Fermi level it is lowest (0.23) at −1.25 eV."]}, "run_times": {"this_property": ["Our DFT code, r²SCAN single point with density of states, 2 runs (12 atoms, 6×6×6 k-mesh, 1,210-point k-mesh for the density of states): 1.7 to 2.0 min each on 16 vCPUs (Intel Xeon).", "Of these, the runs added for the analysis of the shells (methods run: r²SCAN) used 31 vCPU-minutes.", "Of these, the runs added for the analysis of the Fermi level (methods run: r²SCAN) used 28 vCPU-minutes.", "A calculation may also rest on runs that weren't added for it."]}}